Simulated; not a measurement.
{"formula": "MgSiP2", "space_group": "I-42d", "property": "point defect", "of": {"defect": "C on P's site"}, "method": {"name": "HSE06 supercell at one k-point, with the atoms held where r²SCAN left them after a search in PBEsol, and corrected for its size", "program": "VASP 6.6.1, with our DFT code for the band gap and the permittivities, and pydefect 0.10.1 for the correction", "known_error": "Only two deep acceptors' levels were checked, which were 0.06 and 0.13 eV deeper than measured; it binds localised holes less deeply than our study in r²SCAN, by up to 2 eV in the widest gaps."}, "notes": ["Charges from +3 to −1 were calculated, in a supercell of 48 atoms whose images lie 10.4 Å apart. There, at one mean-value k-point, away from Γ, VASP relaxed 15 defect structures with PBEsol, and then, with r²SCAN, the best at each charge that the defect held. A relaxation stops, often at its first step in the second functional, once it is predicted to gain under 4 meV more in the first or 8 meV in the second, and that gain is counted. One that runs out of steps may have up to 50 meV left. The size correction (after Kumagai and Oba) uses a static permittivity of 10.0 to 10.4 by axis.", "Only the nearest neighbours are listed, so longer bonds may be left out.", "The remaining notes are on the crystal's structure and ground state.", "The gap in r²SCAN is typically 20 to 30% too narrow, by our tests."], "values": {"host_band_gap_eV": 2.0, "stable_charges": [0, -1], "further_charges_may_be_stable": true, "transition_levels": [{"charges": "0/-1", "above_valence_band_eV": 0.33, "below_conduction_band_eV": 1.67}]}, "structure": {"cell": {"a": 5.722, "c": 10.192}, "sites": [["Mg", "4a", 0, 0, 0], ["Si", "4b", 0, 0, 0.5], ["P", "8d", 0.2927, 0.25, 0.125]], "relaxed_in": "r²SCAN", "starting_structure": "a calculated one from the Open Quantum Materials Database"}, "ground_state": {"method": "r²SCAN", "program": "our DFT code", "energy_above_hull_meV_per_atom": 0, "magnetic_order": "none"}, "notes_on_the_results": {"notes": ["VASP then ran HSE06 on four of the defect's structures and on the perfect cell, with the atoms held. Those are the states that were stable in r²SCAN or might become so, and the hybrid hasn't tested any other charge. The valence-band top is the perfect cell's highest level, moved by r²SCAN's step from its k-point to the true top, and the gap of 2.0 eV is HSE06's by our DFT code.", "As the Fermi level rises through the gap, the defect's charge goes from 0 to −1. (0/−1) lies 0.33 eV above the valence-band top and 1.67 eV below the conduction-band bottom. No positive state was found to be stable in the gap (but no starting structure put a second hole into the first one's distortion).", "Counting from the valence-band top, the study from r²SCAN's energies, in the same gap, has (0/−1) at 0.35 eV. That study's energy at a charge of 0 isn't plain r²SCAN's, whose self-interaction tends to spread a carrier. The trapped hole's energy is taken from its orbital, as calculated in the same structure without that carrier.", "At a charge of −1, it has 2 Si at 1.85 Å and 2 Mg at 2.24 Å, where P had 2 Si at 2.25 Å and 2 Mg at 2.54 Å. At a charge of 0, with one unpaired electron and 52% of the atoms' spin on one C, it has 2 Si at 1.88 Å and 2 Mg at 2.31 to 2.36 Å, where P had 2 Si at 2.25 Å and 2 Mg at 2.54 Å.", "With self-interaction taken out, the study in r²SCAN traps a hole 0.35 eV from the valence-band top, at a charge of 0. Methods can differ by half an eV or more on such a carrier, even on one structure."]}, "run_times": {"this_property": ["Our DFT code, r²SCAN single point (8 atoms, 75 k-points): 5 s on 4 vCPUs (AMD EPYC).", "Our DFT code, HSE06 single point with band energies (8 atoms, 75 k-points, bands at 4 k-points): 31 s on 16 vCPUs (AMD EPYC).", "Our DFT code, r²SCAN single point with band energies (8 atoms, 5×5×5 k-mesh, bands at 4 k-points): 7 s on 4 vCPUs (AMD EPYC).", "Our DFT code, r²SCAN DFPT Γ-point phonons, permittivity and Born charges with their ground state (8 atoms, 5×5×5 k-mesh, 5×5×5 k-mesh for the density and further k-points of its own for the field's response): 1.8 min on 4 vCPUs (Intel Xeon).", "pydefect, finite-size charge corrections, 26 runs: 2 to 3 s each on 4 vCPUs, summing to 55 s.", "Its runs, timed or not, include those on the perfect crystal, and the semilocal search for the defect's structures."]}}